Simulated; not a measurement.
{"material": "amorphous InGaZnO₄", "defect": "Zn vacancy", "method": "These results are calculated by density functional theory, in the hybrid HSE06 unless a key names another functional. The film is modelled by 6 periodic cells, with no surface, which were chosen from 8 for a low energy and a wide gap. First the learned potential PET-MAD-S 1.6 quenched them from the melt at about 60 K/ps, with springs to keep hot anions from pairing. r²SCAN then aged each by keeping whichever of over 100 local disturbances lowered it, and r²SCAN+rVV10 relaxed it to zero stress. Plain r²SCAN then relaxed its atoms once more. Each site is a random Zn atom of a cell. The film only relaxes about the defect, and isn't melted or annealed with it. The search can move the defect by a bond or more, and to another place at each charge. Our plane-wave PAW DFT code relaxed each charge at fixed volume and spin, first in r²SCAN (500 eV) from distorted starts and from the neighbouring charges' structures, and then in HSE06 (450 eV) from the best of those, at the k-point (¼, ¼, ¼), with Γ too for the band edges. Spin–orbit coupling and zero-point motion are left out. Charged cells have Kumagai and Oba's correction, and vertical levels that of Gake et al., both in our own code, with the film's dielectric constants from perturbation theory in r²SCAN, at Γ in one to three of its cells.", "known_error": "In our tests, mostly on vacancies, H and main-group guests in oxides and nitrides, a site's thermodynamic level in HSE06 moved by 0.05 eV in VASP at the same structures (root mean square), by 0.2 in a cell four times as large, and by 0.2 with 60% more starts, which moved a mean of six sites by 0.1. Most hardly moved, and a few by 1 eV or more. Those starts moved HSE06's vertical levels by 0.4 eV, and formation energies in both HSE06 and r²SCAN by 0.2, apart from two sites in Si₃N₄. Where we compared them, HSE06's gaps of such cells lay from about 1.5 eV under measured ones (SiO₂ and AlN) to about 1 over (Nb₂O₅), so whether a level near an edge is in a real film's gap isn't settled.", "check_against_measurements": "In HSE06, eleven vertical levels in amorphous oxides were 0.9 eV from measured absorption, photoemission and detrapping energies (root mean square), which misses our bar of 0.6, though an absorption also has the attraction that these leave out. The error in a change was 1.2 eV, against 2.1 for predicting none. HSE06's thermodynamic levels in two silicate glasses failed against redox potentials in melts: under 80% of pairs were in order, and changes were worse than predicting none. A melt compensates each charge and these cells don't, and the errors follow the defect's charge, by about 1 eV for each unit.", "definitions": "A level is the Fermi level at which two relaxed charges are equal in energy, whatever barrier lies between them. A vertical level keeps the atoms of its first charge, and has no attraction between electron and hole. Each method's edges are its own highest filled and lowest empty levels of the same cell with nothing added. They can be tail states, and they and the film's own traps can lie on the miscoordinated atoms that a fast quench leaves. U is the level at which a charge gains an electron less that at which it loses one. It is given only at sites where every carrier is on or beside the defect, so its mean needn't be the difference of the mean levels. A carrier counts as spread if under about half of it lies in a sphere of 15 atoms' volume. So small a cell can't hold a shallow, hydrogen-like state. A state with no unpaired electron is spin-restricted. Each method has its own state of each charge, which is the lowest that it found, except that one with a spread carrier has to be 0.7 eV lower to count, and one with a carrier trapped elsewhere 0.5 eV. Charges that weren't tried can be lower, as the film itself can trap further carriers. A bond is any contact within 0.45 Å of the covalent radii's sum that no third atom bridges at over 80°. Formation energies have the Fermi level at the method's own valence edge, and exchange atoms with hcp Zn. They leave out what the glass itself gained, where undoing the defect shows a gain. That as first relaxed is of the vacancy where it was made, with no search. An atom's spin or share is that in its Voronoi cell.", "charges_tried": ["0", "−1", "−2"], "site": "6 of 6", "place_angstrom": [0.63, 10.22, 6.4], "bonds_of_the_Zn_that_was_there_in_r2scan": "O at 1.86, O at 1.94, O at 1.98, O at 1.99 Å", "the_host_cells_atoms_by_number_of_bonds_in_r2scan": {"Ga": {"4": 10, "5": 4, "6": 1}, "In": {"5": 8, "6": 7}, "O": {"3": 29, "4": 31}, "Zn": {"3": 1, "4": 10, "5": 4}}, "structure_before_relaxing_made_from_the_r2scan_host": {"lattice_angstrom": [[10.852, 0.009, 0.116], [0.005, 11.096, 0.023], [0.115, 0.02, 10.898]], "positions_angstrom": {"Ga1": [1.98, 8.16, 0.97], "Ga2": [5.51, 4.21, 3.62], "Ga3": [10.78, 1.68, 2.45], "Ga4": [3.16, 4.22, 8.77], "Ga5": [2.85, 0.72, 4.8], "Ga6": [7.01, 8.14, 6.9], "Ga7": [9.15, 3.21, 10.74], "Ga8": [-0.01, 5.17, 2.72], "Ga9": [3.76, 7.09, 9.47], "Ga10": [5.55, 5.18, 7.57], "Ga11": [4.86, 7.73, 2.02], "Ga12": [4.9, 6.99, 5.09], "Ga13": [1.64, 10.48, 9.37], "Ga14": [3.97, 1.52, 7.95], "Ga15": [0.06, 2.41, 5.04], "In16": [0.74, 5.44, 10.12], "In17": [9.33, 0.13, 10.84], "In18": [3.83, 9.48, 6.91], "In19": [6.89, 8.58, 10.39], "In20": [1.81, 6.89, 6.87], "In21": [9.7, 8.4, 8.48], "In22": [9.42, 7.43, 0.89], "In23": [0.25, 2.29, 8.01], "In24": [10.63, 9.72, 3.07], "In25": [7.03, 9.74, 2.78], "In26": [8.84, 0.07, 5.67], "In27": [7.78, 1.88, 2.81], "In28": [2.65, 11.22, 1.82], "In29": [6.36, 1.34, 10.68], "In30": [6.59, 5.05, 0.94], "O31": [7.24, 0.03, 4.24], "O32": [2.4, 2.44, 8.46], "O33": [6.36, 2.83, 1.26], "O34": [9.89, 6.07, 4.13], "O35": [5.69, 9.21, 1.35], "O36": [6.45, 10.56, 9.72], "O37": [4.61, 5.48, 9.2], "O38": [4.25, 0.77, 0.54], "O39": [7.52, 0.29, 1.38], "O40": [4.84, 8.38, 10.06], "O41": [3.23, 7.75, 5.34], "O42": [2.32, 6.85, 10.66], "O43": [8.4, 1.73, 9.76], "O44": [2.53, 4.11, 10.57], "O45": [-0.14, 0.96, 6.41], "O46": [4.26, 1.05, 6.19], "O47": [8.71, 8.5, 2.8], "O48": [10.74, 3.49, 9.83], "O49": [7.59, 7.55, 8.59], "O50": [2.96, 8.03, 8.11], "O51": [9.97, 6.67, 9.68], "O52": [7.92, 4.44, 10.33], "O53": [2.38, 10.36, 5.8], "O54": [7.41, 1.24, 6.77], "O55": [4.79, 6.08, 1.21], "O56": [9.07, 9.21, 10.45], "O57": [1.63, 5.49, 5.31], "O58": [1.62, 2.02, 1.53], "O59": [10.26, 9.62, 5.09], "O60": [10.41, 0.04, 1.59], "O61": [4.02, 0.57, 3.37], "O62": [1.85, 5.41, 2.53], "O63": [0.33, 8.14, 1.71], "O64": [2.05, 2.44, 4.96], "O65": [2.31, 9.88, 11.06], "O66": [9.35, 2.55, 1.52], "O67": [4.03, 3.65, 2.54], "O68": [5.84, 9.59, 6.77], "O69": [3.09, 8.12, 2.42], "O70": [3.36, 10.88, 8.65], "O71": [6.24, 2.58, 4.07], "O72": [5.53, 6.85, 6.8], "O73": [7.85, 7.39, 5.49], "O74": [10.42, 3.55, 6.54], "O75": [10.58, 7.14, 6.85], "O76": [5.79, 7.75, 3.66], "O77": [4.19, 3.95, 7.16], "O78": [1.3, 11.23, 3.43], "O79": [8.48, 9.68, 7.24], "O80": [10.24, 5.44, 1.14], "O81": [9.61, 1.44, 4.08], "O82": [7.25, 4.56, 7.67], "O83": [7.41, 6.98, 0.69], "O84": [0.5, 0.83, 9.68], "O85": [4.46, 5.23, 4.71], "O86": [0.61, 9.52, 8.22], "O87": [7.01, 5.08, 3.0], "O88": [1.76, 5.32, 8.25], "O89": [5.48, 2.07, 8.86], "O90": [0.21, 3.41, 3.37], "Zn91": [6.93, 10.81, 7.91], "Zn92": [4.45, 10.25, 10.31], "Zn93": [3.23, 5.01, 1.14], "Zn94": [7.74, 6.73, 3.68], "Zn95": [10.51, 5.32, 5.87], "Zn96": [1.59, 2.38, 10.54], "Zn97": [7.19, 2.69, 8.01], "Zn98": [9.67, 7.8, 5.23], "Zn99": [2.2, 3.36, 3.05], "Zn100": [2.99, 4.13, 5.66], "Zn101": [5.96, 1.13, 5.34], "Zn102": [4.82, 1.91, 2.2], "Zn103": [8.26, 5.74, 8.96], "Zn104": [2.43, 6.71, 3.83]}}, "gap_in_hse06_ev": 2.77, "gap_in_r2scan_ev": 1.54, "levels": [{"charges": "0/−1", "above_valence_edge_in_hse06_ev": 1.97, "below_conduction_edge_in_hse06_ev": 0.8, "above_valence_edge_in_r2scan_ev": 0.81}, {"charges": "−1/−2", "above_valence_edge_in_hse06_ev": 1.72, "below_conduction_edge_in_hse06_ev": 1.05, "above_valence_edge_in_r2scan_ev": 0.86}, {"charges": "0/−2", "above_valence_edge_in_hse06_ev": 1.84, "below_conduction_edge_in_hse06_ev": 0.93, "above_valence_edge_in_r2scan_ev": 0.83}], "vertical_levels": [{"from_charge": "−1", "to_charge": "−2", "above_valence_edge_in_hse06_ev": 3.18, "below_conduction_edge_in_hse06_ev": -0.41, "notes_on_hse06": ["Here it lies within the conduction band."]}, {"from_charge": "−2", "to_charge": "−1", "above_valence_edge_in_hse06_ev": 0.57, "below_conduction_edge_in_hse06_ev": 2.2}], "u_by_charge_in_hse06_ev": {"−1": -0.25}, "neutral_formation_energy_as_first_relaxed_in_r2scan_ev": 5.65, "states_in_hse06": [{"charge": "0", "unpaired_electrons": 0, "carriers": "on or beside the defect", "lowest_of_the_charges_tried_at_fermi_levels": "below 1.84 eV", "formation_energy_in_r2scan_ev": 4.98, "new_bonds_between_anions": ["O53–O78 at 1.45 Å"], "other_minima": [{"uncorrected_energy_over_this_in_hse06_ev": 0.14, "unpaired_electrons": 0}, {"uncorrected_energy_over_this_in_hse06_ev": 1.06, "unpaired_electrons": 2, "carriers": "some trapped elsewhere in the film"}], "unpaired_electrons_tried_in_either_method": [0, 2], "starts": {"HSE06": 3, "r²SCAN": 19}, "largest_force_ev_per_angstrom": 0.013, "relaxed_positions_of_atoms_that_moved_over_0.15_angstrom": {"Ga3": [10.66, 1.83, 2.49], "Ga5": [3.01, 1.11, 4.74], "Ga12": [4.97, 7.18, 5.04], "In20": [1.5, 7.13, 7.25], "In24": [10.5, 9.56, 2.96], "In26": [9.08, 0.07, 5.72], "O41": [3.47, 8.26, 5.22], "O45": [-0.06, 1.09, 6.42], "O46": [4.15, 0.77, 6.18], "O47": [8.65, 8.42, 2.64], "O50": [3.21, 7.84, 7.99], "O53": [1.47, 11.3, 4.28], "O57": [1.68, 6.0, 5.45], "O58": [1.59, 1.93, 1.67], "O59": [10.17, 9.62, 4.92], "O60": [10.46, 0.11, 1.73], "O61": [4.03, 0.76, 3.27], "O63": [0.3, 8.11, 1.54], "O64": [2.16, 2.74, 5.0], "O70": [3.29, 10.77, 8.51], "O74": [10.55, 3.69, 6.57], "O75": [10.33, 7.09, 6.95], "O78": [1.72, 10.22, 3.36], "O85": [4.44, 5.43, 4.65], "O86": [0.8, 9.04, 8.39], "O89": [5.48, 1.97, 8.75], "Zn97": [7.07, 2.75, 7.8], "Zn100": [2.92, 4.52, 5.7], "Zn102": [4.72, 2.05, 2.0], "Zn104": [2.43, 7.0, 3.91]}}, {"charge": "−1", "unpaired_electrons": 1, "carriers": "on or beside the defect", "formation_energy_in_r2scan_ev": 5.79, "correction_included_in_hse06_ev": 0.31, "atoms_with_most_spin": [{"atom": "O53", "spin": 0.81, "from_where_the_vacancy_was_made_angstrom": 1.8, "bonds": "Ga at 1.86, In at 2.09 Å"}, {"atom": "O46", "spin": 0.18, "from_where_the_vacancy_was_made_angstrom": 4.0, "bonds": "Ga at 1.86, Zn at 1.96, Ga at 2.13 Å"}], "other_minima": [{"uncorrected_energy_over_this_in_hse06_ev": 1.54, "unpaired_electrons": 1, "carriers": "some spread over the cell"}], "unpaired_electrons_tried_in_either_method": [1], "starts": {"HSE06": 4, "r²SCAN": 15}, "largest_force_ev_per_angstrom": 0.025, "relaxed_positions_of_atoms_that_moved_over_0.15_angstrom": {"Ga3": [10.7, 1.81, 2.41], "Ga5": [2.73, 0.74, 4.7], "In20": [1.66, 7.11, 7.07], "In26": [9.0, 0.04, 5.73], "O40": [4.8, 8.32, 10.25], "O41": [3.3, 8.0, 5.31], "O50": [3.24, 7.91, 8.03], "O53": [2.31, 10.73, 6.15], "O57": [1.68, 5.76, 5.41], "O78": [1.48, 11.03, 3.46], "O86": [0.82, 9.04, 8.46], "Zn97": [7.09, 2.69, 7.88], "Zn100": [2.92, 4.29, 5.67]}}, {"charge": "−2", "unpaired_electrons": 0, "lowest_of_the_charges_tried_at_fermi_levels": "above 1.84 eV", "formation_energy_in_r2scan_ev": 6.65, "correction_included_in_hse06_ev": 0.9, "unpaired_electrons_tried_in_either_method": [0], "starts": {"HSE06": 2, "r²SCAN": 8}, "largest_force_ev_per_angstrom": 0.026, "relaxed_positions_of_atoms_that_moved_over_0.15_angstrom": {"Ga5": [2.65, 0.66, 4.83], "In18": [3.79, 9.66, 6.78], "In20": [1.78, 7.15, 6.93], "In26": [9.01, 0.04, 5.73], "O40": [4.77, 8.34, 10.3], "O50": [3.27, 8.03, 7.98], "O53": [2.18, 10.42, 5.93], "O57": [1.68, 5.65, 5.39], "O59": [10.14, 9.62, 4.91], "O86": [0.8, 9.04, 8.61]}}]}